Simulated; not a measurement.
{"formula": "Na3NiMn3S8", "space_group": "R-3m", "property": "Bader charges", "method": {"name": "r²SCAN, with Bader's analysis of the density", "program": "our DFT code", "known_error": "In our tests on over 100 crystals, our DFT code's and VASP's mean charges of an element differed by 0.01 e in the median, and by about 0.3 e at most, in perchlorates, where our DFT code's match a calculation with all the electrons."}, "notes": ["Sites are numbered by element in the order of the structure's list, and are given only where an element's atoms differ by 0.05 e or more.", "A Bader charge is not an oxidation state: in a salt it's usually smaller, and in an alloy it also counts how the atoms share the space.", "Our own script averages the atoms' charges, and gives any maximum of the density on a bond between two like atoms of a non-metal or metalloid to those atoms.", "Electrons between the atoms, as in an electride, count as an atom's unless the density has a maximum there.", "The remaining notes are on the crystal's structure and ground state.", "Without a U, r²SCAN can turn an insulating sulfide or selenide with moments into a metal, as r²SCAN did GaV₄S₈ in our tests, though most such metals had no gap in HSE06 either.", "r²SCAN can give a metal moments that are too large, or that the real one lacks, and can choose the wrong order."], "caution": "The crystal's structure or ground state is in some doubt; see the notes after the results.", "values": {"mean_charges_e": {"Na": 0.85, "Ni": 0.82, "Mn": 1.36, "S": -0.93}, "charges_of_unlike_sites_e": {"S1": -1.05, "S2": -0.89}, "mean_basin_volumes_Å3": {"Na": 9.2, "Ni": 9.8, "Mn": 9.6, "S": 26.7}}, "structure": {"cell": {"a": 6.997, "c": 19.874}, "sites": [["Na", "9d", 0.5, 0, 0.5], ["Ni", "3a", 0, 0, 0], ["Mn", "9e", 0.5, 0, 0], ["S", "6c", 0, 0, 0.265], ["S", "18h", 0.1696, 0.8304, 0.6025]], "relaxed_in": "r²SCAN", "starting_structure": "a calculated one from the Alexandria database"}, "ground_state": {"method": "r²SCAN", "program": "our DFT code", "energy_above_hull_meV_per_atom": 60, "magnetic_order": "ferrimagnetic", "kind_of_order_is_decided_in_this_method": false}, "notes_on_the_results": {"notes": ["The remaining notes are on the crystal's structure and ground state.", "The magnetic order is undecided, since the lowest states are too close to rank with confidence.", "In its magnetic order, a distortion strains the crystal by up to 1.4% and shifts atoms by up to 0.06 Å, which is averaged out in the structure that is given."]}, "run_times": {"this_property": ["Our DFT code, r²SCAN single point with Bader charges (15 atoms, 400 k-points, spin-polarised): 2.1 min on 16 vCPUs (Intel Xeon)."]}}